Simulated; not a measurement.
{"step": "Rh(chd)* + O* → Rh* + cyclo[CH(O)CHCH2CH2CHCH]*", "abbreviations": {"chd": "1,3-cyclohexadiene, C6H8"}, "face": "Rh(100)", "about": "Part of a network of reactions for the thermal atomic layer deposition of Rh on itself. The slab was cut from the crystal at rev-vdW-DF2's lattice (a = 3.811 Å), and is 7.6 Å thick, with its lowest 60% of atoms held. In rev-vdW-DF2 its surface energy is 14% above that of the lowest face that was tried, (111). In rev-vdW-DF2's tests of this slab with Cl, CO and an adatom, a finer k-mesh than the energies' moved an energy of adsorption by up to 0.01 eV (0.6%), a wider cell (where the site was the same) by 0.007 eV (0.4%), and more held layers by 0.02 eV (1.1%), where the percentages are of those energies' mean size.", "method": "Plane-wave PAW DFT in our DFT code. rev-vdW-DF2 made the structures and vibrations, from starts that learned potentials proposed, and r²SCAN+rVV10, optB88-vdW and RPBE are single points on those structures. optB88-vdW is close kin to rev-vdW-DF2, so their agreement shows little, and RPBE has no dispersion, so it binds large fragments too weakly. A star marks what is adsorbed. Each fragment is alone in its cell on a clean face, where a film that grows is crowded and rough. Energies are electronic, with no zero-point energy unless they say so. The slab is Rh80, with its lowest 48 atoms held, in a cell of 1.16 nm² by 25 Å, with a dipole correction. Its k-mesh is 2×2 shifted for structures and 3×3 for energies, which are extrapolated from a Gaussian smearing of 0.2 eV. Each energy had a search for lower electronic states. rev-vdW-DF2's also tested for a magnet, and the other methods have spin only where it found one. Wavenumbers are with the slab held still, so by the reduced mass the stretch of a bond to one of its atoms is too low, by up to about half where that atom is much the lighter. Reactants and products are each at their lowest found, and apart, from runs that aren't among those timed here. Atoms count as bonded within 1.22 times the sum of their covalent radii plus 0.1 Å, and hollows of different stacking aren't told apart.", "search": "The learned potential PET-MAD began 64 scans, and refined the lowest. Another learned potential climbed from 32 copies of the lowest tops. A second search began from a low pose of Rh(chd)* that DFT had relaxed. DFT tried 3 of the lowest paths, and a lower one may exist. Moves between sites and conformers are taken to be faster than the step. One calculator jumped between all these structures, which is the likely cause of any warning on its trajectory's energy.", "known_errors": ["Against 15 barriers of small molecules on Ru, Rh, Ir and NiAl, derived from measurements (three are those of functionals that match molecular beams, one of them RPBE), the mean absolute error was 0.41 eV (46% of the mean size) in rev-vdW-DF2, 0.50 (55%) in r²SCAN+rVV10, 0.35 (39%) in optB88-vdW and 0.16 (18%) in RPBE. On average rev-vdW-DF2 put the 7 from the gas 0.56 eV (77%) too low, the 5 splittings on the surface 0.29 eV (31%) too low and the 3 recombinations 0.28 eV (22%) too high. In rev-vdW-DF2, 29 differences between them of over 0.2 eV (0.87 on average) were 58% off, and 86% had the right sign. So rev-vdW-DF2 missed our pass mark (0.2 eV and 25%, with differences under 50% off and 85% right in sign). RPBE met it. Trends between faces are barely tested. No measured case had a halogen, a precursor or a large ligand, or was on Mo or a silicide.", "In all 26 whole reactions that were checked against tabulated enthalpies (of metal halides, carbonyls and RuO₄), all four methods put the way from the gaseous precursor to the film too far uphill, by a mean 1.6 to 1.9 eV a molecule (47% to 57% of the mean size). Their spread doesn't show this error, and how it's shared among the steps is unknown.", "A random 162 steps were searched again on PET-MAD alone, about three times as hard and from another seed. In rev-vdW-DF2 its top was over 0.1 eV lower (about 14% of a typical barrier) in 24, and that much higher in 11. Only 10 of the lower ones were converged saddles that lead to the products, and those were at most 0.5 eV lower.", "As a test of the program alone, VASP made r²SCAN+rVV10 single points on the same structures for 1099 steps of smaller fragments without spin. Its barriers differed from our DFT code's by a mean 0.004 eV (0.6% of their mean size), and by at most 0.03."], "outcome": "The top is a saddle that was converged on DFT's forces, with a negative curvature along its mode. DFT relaxations from its two sides gave the structures before and after it. Those could stop at 0.05 eV/Å, so either may be a shelf and no true minimum. It's the highest point of a path of several stages, not all of which DFT followed.", "top_above_the_reactants_eV": {"rev-vdW-DF2": 1.66, "r²SCAN+rVV10": 1.8, "optB88-vdW": 1.53, "RPBE": 1.37, "range": "0.43 eV, 27% of their mean size (0.27 eV without RPBE)"}, "reaction_energy_eV": {"rev-vdW-DF2": 0.53, "r²SCAN+rVV10": 0.59, "optB88-vdW": 0.49, "RPBE": 0.6, "range": "0.11 eV, 20% of their mean size (0.10 eV without RPBE)", "signs": "agree"}, "rates": {"about": "By transition-state theory, at kT/h over the highest in free energy of the top and the two sides, with no tunnelling, diffusion or count of equivalent paths. Where two fragments meet, a constant is per site, and is to be multiplied by both coverages. The adsorbate's atoms vibrate harmonically on a rigid slab, with imaginary modes and those under 50 cm⁻¹ raised to that, which understates the entropy of what is loosely bound.", "°C": [200, 300, 400], "forward": {"rev-vdW-DF2_zero_point_change_to_the_top_eV": 0.09, "rev-vdW-DF2_prefactor_over_the_top_at_300_°C_per_s": "3.2e+12", "log10_rate_constant_per_s": {"rev-vdW-DF2": [-6.0, -2.8, -0.6], "r²SCAN+rVV10": [-7.6, -4.1, -1.7], "optB88-vdW": [-4.7, -1.7, 0.3], "RPBE": [-3.0, -0.3, 1.5], "range": [4.6, 3.8, 3.2], "range_without_RPBE": [2.9, 2.4, 2.0]}}, "backward": {"rev-vdW-DF2_zero_point_change_to_the_top_eV": 0.0, "rev-vdW-DF2_prefactor_over_the_top_at_300_°C_per_s": "1.6e+13", "log10_rate_constant_per_s": {"rev-vdW-DF2": [1.2, 3.3, 4.8], "r²SCAN+rVV10": [0.3, 2.6, 4.2], "optB88-vdW": [2.1, 4.1, 5.5], "RPBE": [4.9, 6.4, 7.5], "range": [4.6, 3.8, 3.3], "range_without_RPBE": [1.8, 1.5, 1.3]}}}, "in_rev-vdW-DF2": {"apart": {"Rh(chd)*": "Rh to 4 Rh; C to 1 Rh (×2)", "O*": "O to 4 Rh", "Rh*": "Rh to 4 Rh", "cyclo[CH(O)CHCH2CH2CHCH]*": "O to 2 Rh; C to 1 Rh (×3)"}, "along_the_path": {"before": {"eV_against_the_top_on_the_structures_mesh": -0.53, "parting_Rh1–C2_Å": 2.17, "forming_C4–O16_Å": 1.44, "bonded": "Rh to 4 Rh; C to 1 Rh; H to 1 Rh; O to 2 Rh"}, "top": {"eV_against_the_top_on_the_structures_mesh": 0.0, "parting_Rh1–C2_Å": 3.37, "forming_C4–O16_Å": 1.46, "bonded": "Rh to 4 Rh; C to 1 Rh; O to 2 Rh"}, "after": {"eV_against_the_top_on_the_structures_mesh": -0.07, "parting_Rh1–C2_Å": 4.37, "forming_C4–O16_Å": 1.46, "bonded": "Rh to 4 Rh; C to 1 Rh; O to 2 Rh"}}, "at_the_top": {"bonds_to_the_slab_Å": {"Rh1–Rh(s)": [2.51, 2.54, 2.55, 2.57], "C6–Rh(s)": [2.11], "O16–Rh(s)": [2.05, 2.06]}, "own_bonds_Å": {"C2–C4": 1.51, "C4–C6": 1.54, "C6–C8": 1.53, "C8–C11": 1.54, "C2–C14": 1.34, "C11–C14": 1.5, "C4–O16": 1.46}, "bader_charge_e": -0.52, "bader_charges_e": {"Rh1": 0.01, "C2": -0.05, "C4": 0.44, "C6": -0.12, "C8": 0.02, "C11": 0.04, "C14": -0.04, "O16": -0.92}, "work_function_eV": {"clean": 5.37, "with_it": 4.43}, "d_band_centre_of_the_bonded_atoms_when_clean_eV": -1.69, "largest_move_of_a_slab_atom_Å": 0.1, "wavenumbers_cm-1": "32i 59 85 103 118 131 157 174 213 277 329 377 441 509 543 601 707 727 795 828 874 903 926 947 965 1022 1027 1053 1127 1159 1205 1240 1253 1273 1294 1311 1365 1400 1416 1626 2777 2875 2895 2905 2919 2963 3046 3067", "structure_Å": "Rh1 0.00 0.00 1.72; C2 -1.80 -1.98 3.76; H3 -0.93 -2.59 4.02; C4 -2.58 -2.49 2.57; H5 -2.99 -3.49 2.80; C6 -3.75 -1.57 2.15; H7 -4.69 -2.04 2.49; C8 -3.66 -0.15 2.68; H9 -2.84 0.41 2.17; H10 -4.60 0.39 2.47; C11 -3.35 -0.09 4.18; H12 -3.20 0.96 4.49; H13 -4.22 -0.45 4.77; C14 -2.15 -0.91 4.49; H15 -1.54 -0.65 5.37; O16 -1.55 -2.72 1.56; Rh(s) -1.40 1.34 0.03; Rh(s) -1.42 -1.33 0.07; Rh(s) 1.32 1.34 0.05; Rh(s) 1.32 -1.39 0.04; Rh(s) -4.10 -1.42 0.07; Rh(s) -1.44 -4.14 0.07"}}, "run_times": ["a search for a fragment's poses with the learned potential PET-MAD (95 atoms): 695 s on 16 vCPUs (Intel Xeon).", "a search for a step's saddles with the learned potential PET-MAD, 2 runs (96 atoms): 4,735 to 6,348 s each on 16 vCPUs (AMD EPYC, Intel Xeon).", "rev-vdW-DF2 search for a saddle and its ends in our DFT code, with the learned potential PET-MAD choosing the steps, 2 runs (96 atoms): 748 to 7,487 s each on 16 vCPUs (AMD EPYC).", "rev-vdW-DF2 relaxation of a slab in our DFT code (80 atoms): 67 s on 16 vCPUs (Intel Xeon).", "rev-vdW-DF2 single point on a slab in our DFT code, with a search for lower electronic states, 3 runs (80 to 96 atoms): 36 to 509 s each on 16 vCPUs (AMD EPYC).", "r²SCAN+rVV10 single point on a slab in our DFT code, with a search for lower electronic states, 2 runs (80 to 96 atoms): 157 to 311 s each on 16 vCPUs (AMD EPYC).", "optB88-vdW single point on a slab in our DFT code, with a search for lower electronic states, 2 runs (80 to 96 atoms): 74 to 129 s each on 16 vCPUs (AMD EPYC, Intel Xeon).", "RPBE single point on a slab in our DFT code, with a search for lower electronic states, 2 runs (80 to 96 atoms): 50 to 153 s each on 16 vCPUs (AMD EPYC, Intel Xeon).", "searches for saddles and their ends with a learned potential, and not DFT (96 atoms): 22 s on one shared H100.", "rev-vdW-DF2 force constants of an adsorbate by finite differences in our DFT code, 3 runs (96 atoms): 715 to 830 s each on 16 vCPUs (AMD EPYC)."]}